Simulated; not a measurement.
{"formula": "C13H21NO3", "space_group": "P2_1", "property": "refractive index and optical absorption", "method": {"name": "r²SCAN+rVV10 by independent particles, moved to HSE06's gap, without excitons, local fields, phonons or spin–orbit coupling", "program": "dft", "known_error": "In our tests on three crystals of molecules or rare-gas atoms the refractive index was 6 to 9% too high, partly because their relaxed cells are denser than the measured ones."}, "notes": ["The onsets rest on HSE06's gap, which is too narrow in such crystals, and leave out excitons, which lower a real edge and so take back much of that error, or reverse it. In our two tests, that gap lay 0.3 and 0.4 eV above the measured edge of absorption.", "Coordinates of k are in the reciprocal axes of the conventional cell.", "The remaining notes are on the crystal's structure and ground state.", "In a crystal of molecules, the gap in r²SCAN+rVV10 was typically 35 to 45% narrower than by G₀W₀ in our tests."], "caution": "Some of these results are doubtful; see the notes after them.", "structure": {"cell": {"a": 6.32, "b": 9.071, "c": 10.902, "beta": 95.68}, "sites": [["C", "2a", 0.0545, 0.0043, 0.298], ["C", "2a", 0.0785, 0.1471, 0.3704], ["C", "2a", 0.0884, 0.8405, 0.9362], ["C", "2a", 0.1414, 0.4118, 0.6813], ["C", "2a", 0.1463, 0.7462, 0.2784], ["C", "2a", 0.2351, 0.6315, 0.3744], ["C", "2a", 0.2302, 0.1781, 0.7891], ["C", "2a", 0.2369, 0.8948, 0.326], ["C", "2a", 0.2614, 0.9455, 0.9024], ["C", "2a", 0.3038, 0.8701, 0.4645], ["C", "2a", 0.3794, 0.7105, 0.472], ["C", "2a", 0.3969, 0.8743, 0.8107], ["C", "2a", 0.3963, 0, 0.0166], ["H", "2a", -0.0163, 0.812, 0.854], ["H", "2a", -0.0077, 0.8918, 1.0025], ["H", "2a", 0.0558, 0.7205, 0.6531], ["H", "2a", 0.0443, 0.03, 0.1993], ["H", "2a", 0.0901, 0.1271, 0.4697], ["H", "2a", 0.1709, 0.4102, 0.5838], ["H", "2a", 0.1596, 0.7402, 0.9772], ["H", "2a", 0.1903, 0.7146, 0.188], ["H", "2a", 0.1663, 0.884, 0.5172], ["H", "2a", 0.2206, 0.2071, 0.3498], ["H", "2a", 0.2856, 0.4497, 0.7354], ["H", "2a", 0.301, 0.8542, 0.7236], ["H", "2a", 0.2981, 0.0622, 0.0755], ["H", "2a", 0.3757, 0.9236, 0.2792], ["H", "2a", 0.3805, 0.6575, 0.5619], ["H", "2a", 0.4263, 0.9467, 0.5017], ["H", "2a", 0.4564, 0.7687, 0.8478], ["H", "2a", 0.464, 0.9053, 0.0687], ["H", "2a", 0.4596, 0.2028, 0.557], ["H", "2a", 0.4682, 0.443, 0.2068], ["H", "2a", 0.4757, 0.5707, 0.0088], ["O", "2a", 0.1353, 0.0674, 0.8438], ["O", "2a", 0.1917, 0.5017, 0.3729], ["O", "2a", 0.4222, 0.2012, 0.7968], ["N", "2a", 0.085, 0.2648, 0.7236]], "relaxed_in": "r²SCAN+rVV10", "starting_structure": "a measured one from the Crystallography Open Database"}, "values": {"refractive_index_at_long_wavelengths": 1.58, "electronic_permittivity": 2.5, "refractive_index_at_589_nm": 1.6, "refractive_index_at_589_nm_by_polarisation": {"at 20° from c": 1.56, "along b": 1.61, "at 26° from a": 1.62}, "birefringence_at_long_wavelengths": 0.057, "birefringence_at_589_nm": 0.061, "abbe_number": 63, "onset_of_direct_absorption_at_1_per_μm_eV": 4.85, "onset_above_band_gap_eV": 0.01, "onset_of_direct_absorption_at_10_per_μm_eV": 7.01, "direct_absorption_at_589_nm_per_μm": 0, "efficiency_of_an_ideal_solar_cell_0.5_μm_thick_by_direct_absorption_percent": 0.0}, "ground_state": {"method": "r²SCAN+rVV10", "program": "dft", "energy_above_hull_meV_per_atom": 122, "magnetic_order": "none"}, "notes_on_the_results": {"notes": ["Every transition is moved up by 1.26 eV, which makes the least direct gap 4.84 eV, as in HSE06. That is also its band gap.", "The transition across r²SCAN+rVV10's least direct gap, at the zone-boundary point k = (0.5, 0, −0.5), is weak: its Kane energy 2|p|²/m is 0.09 eV, as a mean over polarisations. That is summed over the 2 transitions within about 0.03 eV of the lowest. No transition at that point up to 3.0 eV higher has a mean Kane energy of 1 eV.", "Some polarisation reaches 1 per μm at 4.84 eV, but from 5.17 to 5.88 eV none does, and only at 6.65 eV do they all. The first polarisation lies at 31° from a and the last along b, 90° apart. In between, the strongest absorption falls back to 0.00 per μm, at 5.32 eV.", "Up to 12 eV, the mean ε₂, smoothed by 0.1 eV, has peaks of 0.18 at 6.1 eV, 0.82 at 7.2 eV, 1.1 at 8.2 eV and 1.3 at 8.9 eV.", "A weaker band lies below the main absorption, and the onset at 1 per μm may be either's.", "The remaining notes are on the crystal's structure and ground state.", "Its volume ends 6% smaller than in the measured structure from which it began. The calculation leaves out thermal and zero-point expansion."]}, "run_times": {"this_property": ["HSE06 single point with band energies (76 atoms, 12 k-points, bands at 6 k-points): 28 s on 16 vCPUs (AMD EPYC).", "r²SCAN+rVV10 single point with independent-particle optics (76 atoms, 36 k-points, 260 bands, k·p interpolation between the k-points): 39 s on 16 vCPUs (AMD EPYC).", "r²SCAN+rVV10 single point with independent-particle optics (76 atoms, 36 k-points, 1 k-point for the optics, 108 empty bands): 26 s on 16 vCPUs (AMD EPYC).", "Together these used 25 vCPU-minutes."]}}